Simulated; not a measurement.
{"formula": "AgCrS2", "space_group": "P6_3/mmc", "property": "altermagnetism and spin splitting", "method": {"name": "r²SCAN", "program": "dft", "known_error": "Its classing of a given order agreed with a second analysis for all 137 antiferromagnets in our tests, and r²SCAN overstated the largest splitting by 40% in the one metal that we set against photoemission (Yang et al., arXiv:2405.12575)."}, "notes": ["The remaining notes are on the crystal's structure and ground state.", "r²SCAN can choose the wrong magnetic order, or give one to a crystal that really has none."], "caution": "The crystal's structure or ground state is in some doubt; see the notes after the results.", "values": {"is_altermagnet": true, "largest_spin_moment_within_a_sphere_μB": 2.75, "wave_type": "g", "mean_splitting_in_the_top_1_eV_of_filled_states_eV": 0.004, "mean_splitting_in_the_bottom_1_eV_of_empty_states_eV": 0.051, "largest_splitting_in_those_filled_states_eV": 0.029, "is_clearly_below_other_sorts_of_order": true, "best_other_order_less_best_altermagnet_meV_per_magnetic_atom": 2.2}, "measured": ["Measured on AgCrS2 (R3m): ordered moment 2.66 μB (for Cr, at 1.5 K, by neutron diffraction, on a powder).", "Measured on AgCrS2 (R3m): ordered moment 2.66 μB (for Cr, 1.5 K, neutron powder diffraction)."], "structure": {"cell": {"a": 3.527, "c": 14.537}, "sites": [["Ag", "2c", "1/3", "2/3", 0.25], ["Cr", "2a", 0, 0, 0], ["S", "4f", "1/3", "2/3", 0.0875]], "relaxed_in": "r²SCAN", "starting_structure": "a calculated one from the Alexandria database"}, "ground_state": {"method": "r²SCAN", "program": "dft", "energy_above_hull_meV_per_atom": 0, "magnetic_order": "antiferromagnetic"}, "notes_on_the_results": {"notes": ["In the calculated order, spins are parallel out to 7.05 Å, and opposed in all of the Cr–Cr pairs at 7.27 Å and in all at 8.08 Å. The real crystal's pattern can be another.", "It is an altermagnet, of g-wave type. No translation or inversion takes one spin's atoms to the other's, but a sixfold screw rotation does. So the two spins' bands are split, with a sign that changes across four surfaces through Γ. Of the orders that were searched, the best that isn't an altermagnet lies 2.2 meV per Cr higher. That compares the best order of each sort on the structure and k-points of the search's rougher runs, and so leaves out what each gains by relaxing. The two oppose about the same shares of the near pairs of spins, so a list of orders by those shares may show them as one. An order that alternates from cell to cell is no altermagnet. For each of the 3 distinct ways to double the cell, the one that is most like this order was also run, with no atom moved from this order's own relaxed structure. The lowest of those, which alternates across the (001) planes, lies 2.2 meV per Cr higher. The energy that is given for the best other order counts the lowest of the doubled cells too.", "The splittings leave out spin–orbit coupling, and are between each band and the same band of the other spin at its k-point. A mean splitting is over a mesh of 1,009 k-points that is skewed to keep off the planes where symmetry allows no splitting. The largest splitting found in the top 1 eV of the filled states is 0.029 eV, between −0.92 and −0.89 eV from the valence top, at a point near k = (0.1, 0.01, 0.29). Bands are paired in order of energy, which understates a splitting where they cross. Here k is in the reciprocal axes of the conventional cell.", "The remaining notes are on the crystal's structure and ground state.", "Without a U, the gap in r²SCAN of a compound with moments on an open d shell can be several times too narrow."]}, "run_times": {"this_property": ["r²SCAN single point with band energies (8 atoms, 432 k-points, bands at 504 k-points, spin-polarised): 22 s on 16 vCPUs (AMD EPYC).", "r²SCAN single point, 4 runs (spin-polarised): from 7 s (8 atoms, 128 k-points) to 21 s (16 atoms, 64 k-points) on 4 vCPUs (AMD EPYC), summing to 60 s.", "Together these used 9.9 vCPU-minutes."]}}